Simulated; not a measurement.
{"formula": "Tl4UTe5", "space_group": "I4/m", "property": "orbital make-up of the electronic states", "method": {"name": "r²SCAN+rVV10, with Löwdin's projections of the states", "program": "our DFT code", "known_error": "In our tests on 61 crystals, our DFT code and VASP agreed within 0.05 eV on a centre and 1 point on a share nine times in ten, but another choice of orbitals often changes a share by 10 to 60% of itself, and typically moves a centre by 0.1 eV, or by 0.3 for an early metal's d and 0.7 for a metal's p."}, "notes": ["Our DFT code projects the states on free atoms' orbitals, made orthogonal by Löwdin's method, and our own script averages over energy, so counts and shares are approximate.", "A shell's centre is the mean energy of the middle 80% of its filled states, over all its element's atoms, and its marks are the means around their 10% and 90% points. Its count includes its share of the bonds, so a formally empty shell has one too.", "Energies are from the Fermi level, and states are counted down to −12 eV, or −17 for Tl 6s, Tl 6p, U 6d, Te 5s and Te 5p. A shell may have gaps between its marks, so its centre is a mean and needn't be a level. Weight in a distant band can pull a mark far out, and the centre too.", "In reality the 5f states of U are much changed by spin–orbit coupling and by correlation, which are left out, so their figures are only a rough guide.", "Densities of states are of both spins, and are converged to about 5%, except beside narrow peaks and in dips. Those at the Fermi level are averaged over about 0.1 eV, so beside a steep edge they take in its tail.", "The rest of the states lies in shells that aren't named, such as most elements' outer s, or in no orbital, as between the atoms. Most metals' empty p shells aren't projected on, so their neighbours' counts and shares take in part of that weight.", "The d shell of U is wide enough to take in part of the neighbours' states, so its weight in the filled states and at the Fermi level can be too high.", "These states are calculated without spin–orbit coupling, which would split Te 5p and Tl 6p.", "The remaining notes are on the crystal's structure and ground state.", "A partly filled 5f shell has several states in r²SCAN, and a calculation can end in one that is up to 0.1 eV per atom above the lowest, with another gap and another ranking of the magnetic orders. In our tests, r²SCAN's volumes for metals with moments on uranium ran from 4% too small to 7% too large.", "DFT can miss strong correlation in the 5f bands of uranium, so the real states at the Fermi level may be quite different.", "r²SCAN+rVV10 can give a metal moments that are too large, or that the real one lacks, and can choose the wrong order."], "caution": "The crystal's structure or ground state is in some doubt; see the notes after the results.", "structure": {"cell": {"a": 10.518, "c": 6.223}, "sites": [["Tl", "8h", 0.1947, 0.4022, 0], ["U", "2a", 0, 0, 0], ["Te", "2b", 0, 0, 0.5], ["Te", "8h", 0.0951, 0.7253, 0]], "relaxed_in": "r²SCAN+rVV10", "starting_structure": "a calculated one from the Alexandria database"}, "values": {"filled_shells": {"Tl 6s": {"electrons_per_atom": 1.8, "centre_eV": -4.93, "lower_mark_eV": -7.0, "upper_mark_eV": -0.8}, "Tl 6p": {"electrons_per_atom": 1.3, "centre_eV": null, "lower_mark_eV": null, "upper_mark_eV": -1.1}, "U 6d": {"electrons_per_atom": 2.4, "centre_eV": null, "lower_mark_eV": null, "upper_mark_eV": -0.7}, "U 5f": {"electrons_per_atom": 2.9, "centre_eV": -0.95, "lower_mark_eV": -1.9, "upper_mark_eV": -0.3}, "Te 5s": {"electrons_per_atom": 1.7, "centre_eV": -10.8, "lower_mark_eV": -11.8, "upper_mark_eV": -8.2}, "Te 5p": {"electrons_per_atom": 4.2, "centre_eV": -2.16, "lower_mark_eV": -4.8, "upper_mark_eV": -0.8}}, "states_at_the_fermi_level_per_eV_per_atom": 0.45, "mean_states_per_eV_per_atom_in_ranges_from_the_fermi_level": {"−1.5 to 0 eV": 0.79, "−0.3 to 0 eV": 0.44, "0 to 0.3 eV": 0.51, "0 to 1.5 eV": 0.6}, "shares_at_the_fermi_level_percent": {"Te 5p": 41, "U 5f": 26, "Tl 6s": 17, "U 6d": 7, "Tl 6p": 6, "Te 5s": 1, "the rest": 2}, "states_at_the_fermi_level_per_eV_per_atom_of_its_element": {"Tl 6s": 0.19, "Tl 6p": 0.063, "U 6d": 0.29, "U 5f": 1.17, "Te 5s": 0.012, "Te 5p": 0.37}}, "ground_state": {"method": "r²SCAN+rVV10", "program": "our DFT code", "energy_above_hull_meV_per_atom": 65, "magnetic_order": "ferromagnetic", "kind_of_order_is_decided_in_this_method": false}, "notes_on_the_results": {"notes": ["Part of Tl 6p lies far down, among the s bands, which pull its lower mark down to −11.0 eV, and can pull its centre too, which comes out at −3.91 eV, so neither is given as a value.", "Part of U 6d lies far down, among the s bands, which pull its lower mark down to −10.5 eV, and can pull its centre too, which comes out at −3.29 eV, so neither is given as a value.", "Within 1.5 eV of the Fermi level the density of states, per eV and atom and averaged over about 0.1 eV, is highest (1.40) at +1.45 eV. Within 1.5 eV of the Fermi level it is lowest (0.18) at +1.00 eV.", "The remaining notes are on the crystal's structure and ground state.", "The ground state's moments on uranium are the spins alone, without the orbital moments that spin–orbit coupling brings. The real moments on uranium, and their order, may be quite different, and in many such metals they vanish.", "The magnetic order is undecided, since the lowest states are too close to rank with confidence."]}, "run_times": {"this_property": ["Our DFT code, r²SCAN+rVV10 single point with density of states, 2 runs (10 atoms, 12×12×12 k-mesh for the density of states, spin-polarised): 3.3 min (7×7×7 k-mesh) and 8.3 min (10×10×10 k-mesh) on 16 vCPUs (Intel Xeon)."]}}